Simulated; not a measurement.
{"formula": "NiTiO3", "space_group": "R3c", "property": "orbital make-up of the electronic states", "method": {"name": "r²SCAN+U (U = 2.4 eV on Ni and 1.4 eV on Ti), with Löwdin's projections of the states", "program": "our DFT code", "known_error": "In our tests on eleven compounds of Cr to Ni, VASP's U, which acts on other orbitals than our DFT code's, gave the d states 1 to 9 points more of the valence edge, in one made the lowest empty state another band's, and moved the d states' centre up by up to 0.4 eV and the anion's p down by up to 0.6 in the five where those were compared, while another choice of orbitals often changes a share by 10 to 60% of itself."}, "notes": ["Our DFT code projects the states on free atoms' orbitals, made orthogonal by Löwdin's method, and our own script averages over energy, so counts and shares are approximate.", "A shell's centre is the mean energy of the middle 80% of its filled states, over all its element's atoms, and its marks are the means around their 10% and 90% points. Its count includes its share of the bonds, so a formally empty shell has one too.", "What a shell has below the lowest energy that is counted, as in the 2s bands of N, O and F, is left out, so its count can be short.", "Energies are from the valence-band top, and states are counted down to −12 eV. A shell may have gaps between its marks, so its centre is a mean and needn't be a level. Weight in a distant band can pull a mark far out, and the centre too.", "The U lowers the filled states of the shell that it acts on and raises the empty ones, so these figures depend on its size.", "The shares of the highest filled and the lowest empty state are means over any states that are degenerate with them. Those within 0.3 eV can differ, since a flatter band nearby can outweigh that state.", "The rest of the states lies in shells that aren't named, such as most elements' outer s, or in no orbital, as between the atoms. Most metals' empty p shells aren't projected on, so their neighbours' counts and shares take in part of that weight.", "The remaining notes are on the crystal's structure and ground state.", "In our tests on oxides of divalent Mn or Ni, the gap in r²SCAN with a U was mostly too narrow, by up to 1.8 eV.", "r²SCAN+U can choose the wrong magnetic order, or give one to a crystal that really has none."], "caution": "The crystal's structure or ground state is in some doubt; see the notes after the results.", "structure": {"cell": {"a": 5.035, "c": 13.815}, "sites": [["Ni", "6a", 0, 0, 0], ["Ti", "6a", 0, 0, 0.2076], ["O", "18b", 0.0374, 0.3465, 0.2683]], "relaxed_in": "r²SCAN+U (U = 2.4 eV on Ni and 1.4 eV on Ti)", "starting_structure": "a calculated one from the Alexandria database"}, "values": {"filled_shells": {"Ni 3d": {"electrons_per_atom": 8.2, "centre_eV": -2.53, "lower_mark_eV": -5.1, "upper_mark_eV": -0.7}, "Ti 3d": {"electrons_per_atom": 1.9, "centre_eV": -3.55, "lower_mark_eV": -5.3, "upper_mark_eV": -1.2}, "O 2p": {"electrons_per_atom": 5.0, "centre_eV": -2.95, "lower_mark_eV": -5.2, "upper_mark_eV": -0.8}}, "shares_within_0.3_eV_of_the_valence_band_top_percent": {"O 2p": 60, "Ni 3d": 34, "Ti 3d": 4, "the rest": 2}, "shares_within_0.3_eV_of_the_conduction_band_bottom_percent": {"Ti 3d": 81, "Ni 3d": 10, "O 2p": 7, "the rest": 3}, "shares_of_the_highest_filled_state_percent": {"O 2p": 64, "Ni 3d": 31, "Ti 3d": 3, "the rest": 2}, "shares_of_the_lowest_empty_state_percent": {"Ti 3d": 81, "Ni 3d": 12, "O 2p": 4, "the rest": 2}}, "ground_state": {"method": "r²SCAN+U", "program": "our DFT code", "energy_above_hull_meV_per_atom": 10, "magnetic_order": "antiferromagnetic"}, "notes_on_the_results": {"notes": ["The remaining notes are on the crystal's structure and ground state.", "The crystal lies 10 meV per atom above another structure of this formula, a measured one (COD 9007389) in space group R-3."]}, "run_times": {"this_property": ["Our DFT code, r²SCAN+U single point with density of states (10 atoms, 6×6×6 k-mesh, 13×13×13 k-mesh for the density of states, spin-polarised): 46 s on 16 vCPUs (AMD EPYC)."]}}